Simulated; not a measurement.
{"step": "Ir(EtCp)* + O* → Ir* + cyclo[C(CH2CH3)(O)CHCHCHCH]*", "abbreviations": {"EtCp": "ethylcyclopentadienyl, C7H9"}, "face": "Ir(111)", "about": "Part of a network of reactions for the thermal atomic layer deposition of Ir on itself. The slab was cut from the crystal at rev-vdW-DF2's lattice (a = 3.859 Å), and is 11.1 Å thick, with its lowest 67% of atoms held. In rev-vdW-DF2's tests of this slab with Cl, CO and an adatom, a finer k-mesh than the energies' moved an energy of adsorption by up to 0.02 eV (1.0%), a wider cell (where the site was the same) by 0.05 eV (2.3%), and more held layers by 0.06 eV (2.9%), where the percentages are of those energies' mean size.", "method": "Plane-wave PAW DFT in our DFT code. rev-vdW-DF2 made the structures and vibrations, from starts that learned potentials proposed, and r²SCAN+rVV10, optB88-vdW and RPBE are single points on those structures. optB88-vdW is close kin to rev-vdW-DF2, so their agreement shows little, and RPBE has no dispersion, so it binds large fragments too weakly. A star marks what is adsorbed. Each fragment is alone in its cell on a clean face, where a film that grows is crowded and rough. Energies are electronic, with no zero-point energy unless they say so. The slab is Ir96, with its lowest 64 atoms held, in a cell of 1.03 nm² by 30 Å, with a dipole correction. Its k-mesh is 2×2 shifted for structures and 3×3 shifted for energies, which are extrapolated from a Gaussian smearing of 0.2 eV. Each energy had a search for lower electronic states. rev-vdW-DF2's also tested for a magnet, and the other methods have spin only where it found one. Wavenumbers are with the slab held still, so by the reduced mass the stretch of a bond to one of its atoms is too low, by up to about half where that atom is much the lighter. Reactants and products are each at their lowest found, and apart, from runs that aren't among those timed here. Atoms count as bonded within 1.22 times the sum of their covalent radii plus 0.1 Å, and hollows of different stacking aren't told apart.", "search": "The learned potential PET-MAD began 64 scans, and refined the lowest. Another learned potential climbed from 32 copies of the lowest tops. DFT tried 1 of the lowest paths, and a lower one may exist. Moves between sites and conformers are taken to be faster than the step. One calculator jumped between all these structures, which is the likely cause of any warning on its trajectory's energy.", "known_errors": ["Against 15 barriers of small molecules on Ru, Rh, Ir and NiAl, derived from measurements (three are those of functionals that match molecular beams, one of them RPBE), the mean absolute error was 0.41 eV (46% of the mean size) in rev-vdW-DF2, 0.50 (55%) in r²SCAN+rVV10, 0.35 (39%) in optB88-vdW and 0.16 (18%) in RPBE. On average rev-vdW-DF2 put the 7 from the gas 0.56 eV (77%) too low, the 5 splittings on the surface 0.29 eV (31%) too low and the 3 recombinations 0.28 eV (22%) too high. In rev-vdW-DF2, 29 differences between them of over 0.2 eV (0.87 on average) were 58% off, and 86% had the right sign. So rev-vdW-DF2 missed our pass mark (0.2 eV and 25%, with differences under 50% off and 85% right in sign). RPBE met it. Trends between faces are barely tested. No measured case had a halogen, a precursor or a large ligand, or was on Mo or a silicide.", "In all 26 whole reactions that were checked against tabulated enthalpies (of metal halides, carbonyls and RuO₄), all four methods put the way from the gaseous precursor to the film too far uphill, by a mean 1.6 to 1.9 eV a molecule (47% to 57% of the mean size). Their spread doesn't show this error, and how it's shared among the steps is unknown.", "A random 162 steps were searched again on PET-MAD alone, about three times as hard and from another seed. In rev-vdW-DF2 its top was over 0.1 eV lower (about 14% of a typical barrier) in 24, and that much higher in 11. Only 10 of the lower ones were converged saddles that lead to the products, and those were at most 0.5 eV lower.", "As a test of the program alone, VASP made r²SCAN+rVV10 single points on the same structures for 1099 steps of smaller fragments without spin. Its barriers differed from our DFT code's by a mean 0.004 eV (0.6% of their mean size), and by at most 0.03."], "outcome": "The top is a saddle that was converged on DFT's forces, with a negative curvature along its mode. DFT relaxations from its two sides gave the structures before and after it. Those could stop at 0.05 eV/Å, so either may be a shelf and no true minimum. It's the highest point of a path of several stages, not all of which DFT followed.", "top_above_the_reactants_eV": {"r²SCAN+rVV10": 2.48, "optB88-vdW": 2.25, "RPBE": 2.82}, "reaction_energy_eV": {"rev-vdW-DF2": 1.1, "r²SCAN+rVV10": 1.2, "optB88-vdW": 1.16, "RPBE": 1.66, "range": "0.56 eV, 44% of their mean size (0.10 eV without RPBE)", "signs": "agree"}, "rates": {"about": "By transition-state theory, at kT/h over the highest in free energy of the top and the two sides, with no tunnelling, diffusion or count of equivalent paths. Where two fragments meet, a constant is per site, and is to be multiplied by both coverages. The adsorbate's atoms vibrate harmonically on a rigid slab, with imaginary modes and those under 50 cm⁻¹ raised to that, which understates the entropy of what is loosely bound.", "°C": [200, 300, 400], "forward": {"rev-vdW-DF2_zero_point_change_to_the_top_eV": -0.02, "rev-vdW-DF2_prefactor_over_the_top_at_300_°C_per_s": "1.8e+11", "log10_rate_constant_per_s": {"rev-vdW-DF2": [-13.1, -8.9, -5.9], "r²SCAN+rVV10": [-14.9, -10.4, -7.2], "optB88-vdW": [-12.5, -8.4, -5.5], "RPBE": [-18.6, -13.4, -9.8], "range": [6.1, 5.0, 4.3], "range_without_RPBE": [2.4, 2.0, 1.7]}}, "backward": {"rev-vdW-DF2_zero_point_change_to_the_top_eV": -0.03, "rev-vdW-DF2_prefactor_over_the_top_at_300_°C_per_s": "7.4e+12", "log10_rate_constant_per_s": {"rev-vdW-DF2": [0.3, 2.5, 4.1], "r²SCAN+rVV10": [-0.5, 1.9, 3.5], "optB88-vdW": [1.5, 3.6, 5.0], "RPBE": [0.7, 2.9, 4.4], "range": [2.0, 1.7, 1.5], "range_without_RPBE": [2.0, 1.7, 1.5]}}}, "in_rev-vdW-DF2": {"apart": {"Ir(EtCp)*": "Ir to 3 Ir", "O*": "O to 3 Ir", "Ir*": "Ir to 3 Ir", "cyclo[C(CH2CH3)(O)CHCHCHCH]*": "O to 1 Ir; C to 1 Ir (×4)"}, "along_the_path": {"before": {"eV_against_the_top_on_the_structures_mesh": -0.86, "parting_Ir1–C12_Å": 2.2, "forming_C9–O18_Å": 1.46, "bonded": "Ir to 3 Ir; C to 1 Ir (×2); O to 2 Ir"}, "top": {"eV_against_the_top_on_the_structures_mesh": 0.0, "parting_Ir1–C12_Å": 2.86, "forming_C9–O18_Å": 1.46, "bonded": "Ir to 3 Ir; C to 1 Ir (×2); O to 2 Ir"}, "after": {"eV_against_the_top_on_the_structures_mesh": -0.11, "parting_Ir1–C12_Å": 3.5, "forming_C9–O18_Å": 1.47, "bonded": "Ir to 3 Ir; C to 1 Ir (×2); O to 2 Ir"}}, "at_the_top": {"bonds_to_the_slab_Å": {"Ir1–Ir(s)": [2.4, 2.46, 2.71], "C14–Ir(s)": [2.15], "C16–Ir(s)": [2.14], "O18–Ir(s)": [2.1, 2.2]}, "own_bonds_Å": {"C2–C6": 1.53, "C6–C9": 1.53, "C9–C10": 1.52, "C10–C12": 1.36, "C12–C14": 1.48, "C9–C16": 1.55, "C14–C16": 1.52, "C9–O18": 1.46}, "bader_charge_e": -0.62, "bader_charges_e": {"Ir1": -0.05, "C2": 0.03, "C6": 0.05, "C9": 0.43, "C10": -0.08, "C12": -0.04, "C14": -0.1, "C16": -0.11, "O18": -0.9}, "work_function_eV": {"clean": 5.75, "with_it": 4.46}, "d_band_centre_of_the_bonded_atoms_when_clean_eV": -2.13, "largest_move_of_a_slab_atom_Å": 0.14, "wavenumbers_cm-1": "50i 66 84 93 107 111 158 164 204 226 253 309 329 416 471 491 584 610 634 714 740 775 789 856 868 902 921 937 962 999 1012 1041 1061 1131 1146 1210 1232 1266 1294 1308 1365 1427 1447 1452 1495 2920 2944 2957 2960 2972 3007 3014 3051 3074", "structure_Å": "Ir1 0.00 0.00 1.94; C2 -4.57 -2.34 4.96; H3 -5.44 -1.71 4.73; H4 -4.92 -3.16 5.61; H5 -3.86 -1.73 5.53; C6 -3.94 -2.91 3.69; H7 -3.10 -3.58 3.95; H8 -4.67 -3.52 3.13; C9 -3.40 -1.86 2.72; C10 -2.37 -0.91 3.33; H11 -1.60 -1.25 4.03; C12 -2.63 0.38 2.98; H13 -2.11 1.27 3.35; C14 -3.87 0.49 2.17; H15 -4.55 1.27 2.53; C16 -4.47 -0.91 2.13; H17 -5.42 -0.97 2.68; O18 -2.69 -2.59 1.68; Ir(s) 0.52 -1.49 0.06; Ir(s) -0.96 1.09 0.03; Ir(s) 1.79 0.95 0.13; Ir(s) -3.66 0.99 0.09; Ir(s) -5.02 -1.36 0.11; Ir(s) -3.61 -3.77 0.06; Ir(s) -2.24 -1.45 -0.02"}}, "run_times": ["a search for a fragment's poses with the learned potential PET-MAD (113 atoms): 381 s on 16 vCPUs (AMD EPYC).", "a search for a step's saddles with the learned potential PET-MAD (114 atoms): 7,494 s on 16 vCPUs (AMD EPYC).", "rev-vdW-DF2 search for a saddle and its ends in our DFT code, with the learned potential PET-MAD choosing the steps (114 atoms): 1,434 s on 16 vCPUs (AMD EPYC).", "rev-vdW-DF2 relaxation of a slab in our DFT code (96 atoms): 58 s on 16 vCPUs (AMD EPYC).", "rev-vdW-DF2 single point on a slab in our DFT code, with a search for lower electronic states, 3 runs (96 to 114 atoms): 37 to 789 s each on 16 vCPUs (AMD EPYC).", "r²SCAN+rVV10 single point on a slab in our DFT code, with a search for lower electronic states, 2 runs (96 to 114 atoms): 276 to 451 s each on 16 vCPUs (AMD EPYC).", "optB88-vdW single point on a slab in our DFT code, with a search for lower electronic states, 2 runs (96 to 114 atoms): 70 to 134 s each on 16 vCPUs (AMD EPYC).", "RPBE single point on a slab in our DFT code, with a search for lower electronic states, 2 runs (96 to 114 atoms): 52 to 89 s each on 16 vCPUs (AMD EPYC).", "searches for saddles and their ends with a learned potential, and not DFT (114 atoms): 11 s on one shared H100.", "rev-vdW-DF2 force constants of an adsorbate by finite differences in our DFT code, 3 runs (114 atoms): 1,150 to 1,500 s each on 16 vCPUs (AMD EPYC)."]}